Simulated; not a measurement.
{"formula": "HgGa2Se2S2", "space_group": "C2", "property": "spin–orbit splittings at the band edges", "method": {"name": "r²SCAN with spin–orbit coupling", "program": "dft", "known_error": "In our tests on 11 semiconductors with no atom heavier than tellurium, r²SCAN's split-off energies were typically 5% under the measured ones (in Carrier and Wei, arXiv:cond-mat/0403409), while its gaps are usually too narrow, and its spin splittings have had only one test against measurement (Sakano et al., arXiv:1205.3005)."}, "notes": ["The bands, and so the gap, were made self-consistent with spin–orbit coupling, with no atom moved.", "The remaining notes are on the crystal's structure and ground state.", "The gap in r²SCAN+rVV10 is typically 20 to 30% too narrow, by our tests."], "structure": {"cell": {"a": 7.899, "b": 10.464, "c": 5.607, "beta": 133.72}, "sites": [["Hg", "2a", 0, 0, 0], ["Ga", "2a", 0, 0.4978, 0], ["Ga", "2b", 0, 0.256, 0.5], ["Se", "4c", 0.2172, 0.6425, 0.4627], ["S", "4c", 0.2245, 0.3644, 0.991]], "relaxed_in": "r²SCAN+rVV10", "starting_structure": "a calculated one from the Open Quantum Materials Database"}, "values": {"r²SCAN_gap_without_the_coupling_eV": 1.67, "r²SCAN_gap_with_the_coupling_eV": 1.63, "valence_top_at": "Γ", "conduction_bottom_at": "Γ", "valence_split_off_energy_eV": 0.24, "valence_spin_splitting_meV": 0, "valence_spin_splitting_coefficient_α_eV_Å": 0.23, "conduction_spin_splitting_meV": 0, "conduction_spin_splitting_coefficient_α_eV_Å": 0.23}, "ground_state": {"method": "r²SCAN+rVV10", "program": "dft", "energy_above_hull_meV_per_atom": 3, "magnetic_order": "none"}, "notes_on_the_results": {"notes": ["Without the coupling, the valence edge at Γ has three levels within 263 meV. With it, the second pair of levels there lies 147 meV lower than the first, and the third 377 meV lower. That fits one threefold level which the crystal field has split, with a split-off energy of 235 meV, though the levels' orbitals weren't examined.", "Without the coupling, the conduction edge isn't a threefold level that lies clear of the other bands, so it gets no split-off energy.", "Spins at the valence edge: the band's two branches lie within 1 meV of each other. Near Γ they part by 2αk, with a linear coefficient α of 0.23 eV Å roughly along [0 0 1] and next to nothing across it. The spins keep mostly to one axis, along [2 0 3]. Their component along it makes up 93% of their squared length, with each direction of k weighted by its splitting squared. Rashba's pattern makes up 36% of the spins' squared length, with the same weights.", "Spins at the conduction edge: the band's two branches lie within 1 meV of each other. Near Γ they part by 2αk, with a linear coefficient α of 0.23 eV Å along [1 0 −1], 0.17 along [2 0 3], and next to nothing at right angles to both. The spins circle round the point at right angles to k, in Rashba's pattern. Their component along any one axis makes up at most 64% of their squared length, with each direction of k weighted by its splitting squared. Rashba's pattern makes up 97% of the spins' squared length, with the same weights."]}, "run_times": {"this_property": ["r²SCAN single point, 2 runs (7 atoms): 14 s (60 k-points) and 36 s (245 k-points) on 4 vCPUs (Intel Xeon).", "r²SCAN single point with band energies, 2 runs (7 atoms, 60 k-points): 15 s (bands at 5 k-points) and 41 s (bands at 121 k-points) on 4 vCPUs (Intel Xeon).", "r²SCAN+SOC single point with band energies (7 atoms, 60 k-points, with a search for the band edges over many further k-points): 47 s on 16 vCPUs (Intel Xeon).", "Together these used 20 vCPU-minutes."]}}